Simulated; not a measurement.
{"step": "Ni(CH2CHCH2)(Cp)* → Ni(CH2CHCH)(Cp)* + H*", "covered_by": "H*, 10 in the cell, or 10.7 a nm²", "abbreviations": {"Cp": "cyclopentadienyl, C5H5"}, "face": "NiAl(110)", "about": "Part of a network of reactions for the thermal atomic layer deposition of NiAl on itself. The slab was cut from the crystal at rev-vdW-DF2's lattice (a = 2.881 Å), and is 6.2 Å thick, with its lowest 50% of atoms held and Al and Ni outermost. In rev-vdW-DF2 it had the lowest surface energy of 8 endings of 5 low-index faces that aren't polar, each in its smallest cell, at chemical potentials midway between those of the film's equilibria with its two neighbouring solids. In rev-vdW-DF2's tests of this slab with Cl, CO and an adatom, a finer k-mesh than the energies' moved an energy of adsorption by up to 0.02 eV (1.2%), a wider cell (where the site was the same) by 0.01 eV (1.1%), and more held layers by 0.04 eV (2.9%), where the percentages are of those energies' mean size.", "method": "Plane-wave PAW DFT in our DFT code. rev-vdW-DF2 made the structures and vibrations, from starts that learned potentials proposed, and r²SCAN+rVV10, optB88-vdW and RPBE are single points on those structures. optB88-vdW is close kin to rev-vdW-DF2, so their agreement shows little. RPBE has no dispersion, so it binds large fragments too weakly, to the slab and to each other. A star marks what is adsorbed. Energies are electronic, with no zero-point energy unless they say so. PET-MAD ran with D3 dispersion. The slab is Al32Ni32, with its lowest 32 atoms held, in a cell of 0.94 nm² by 27.5 Å, with a dipole correction. Its k-mesh is 2×2 shifted for structures and 3×3 for energies, which are extrapolated from a Gaussian smearing of 0.2 eV. Each energy had a search for lower electronic states. rev-vdW-DF2's also tested for a magnet, and the other methods have spin only where it found one. In a bond or a structure the slab's atoms are marked (s) and the layer's (l), and z is from the slab's highest atom under the layer alone. Atoms count as bonded within 1.22 times the sum of their covalent radii plus 0.1 Å, and hollows of different stacking aren't told apart. Wavenumbers are with the slab held still, so by the reduced mass the stretch of a bond to one of its atoms is too low, by up to about half where that atom is much the lighter. The layer is held still too, so the stretch of a heavy atom's bond to one of its light atoms can be several times too low. The layer's copies are spectators, and whatever the equation names is added to them. Every structure has that same count, which stay whole on the slab but are arranged anew, and its energy is taken against the layer alone, as its own search arranged it, which needn't be the lowest way. What is added can squeeze the spectators into the rest of a small cell, which can cost more than on a wide face at this coverage. Only a metal atom that is added, bare or in a complex, may bond to spectators, and not if one of its ligands is their like. Any other bond to one counts as another species, and so as another step. Whether such a layer would form, or last at a process's temperature, isn't tested here. Each reactant and product is at its lowest found, in a cell of its own with the whole layer. But Ni(CH2CHCH2)(Cp)* was sought by landing the free molecule, so a lower form may lie behind a barrier. A path may pass through such a form, and the values still count from the given one.", "the_layer_alone_in_rev-vdW-DF2": {"copies_by_their_bonds": {"H to 1 Al and 2 Ni": 6, "H to 1 Al and 1 Ni": 4}}, "search": "The learned potential PET-MAD began 18 scans and 40 guesses with the bonds half made, tried tops in 64 further arrangements of the spectators, and refined the lowest. A further search put DFT's top on the clean face among the spectators. DFT tried only the lowest few paths, and a lower one may exist. Moves between sites, of the spectators too, are taken to be faster than the step.", "known_errors": ["Against 15 barriers of small molecules on Ru, Rh, Ir and NiAl, derived from measurements (three are those of functionals that match molecular beams, one of them RPBE), the mean absolute error was 0.41 eV (46% of the mean size) in rev-vdW-DF2, 0.50 (55%) in r²SCAN+rVV10, 0.35 (39%) in optB88-vdW and 0.16 (18%) in RPBE. On average rev-vdW-DF2 put the 7 from the gas 0.56 eV (77%) too low, the 5 splittings on the surface 0.29 eV (31%) too low and the 3 recombinations 0.28 eV (22%) too high. In rev-vdW-DF2, 29 differences between them of over 0.2 eV (0.87 on average) were 58% off, and 86% had the right sign. So rev-vdW-DF2 missed our pass mark (0.2 eV and 25%, with differences under 50% off and 85% right in sign). RPBE met it. Trends between faces are barely tested. No measured case had a halogen, a precursor or a large ligand, or was on Mo or a silicide.", "In all 26 whole reactions that were checked against tabulated enthalpies (of metal halides, carbonyls and RuO₄), all four methods put the way from the gaseous precursor to the film too far uphill, by a mean 1.6 to 1.9 eV a molecule (47% to 57% of the mean size). Their spread doesn't show this error, and how it's shared among the steps is unknown.", "That check is of clean faces. Among spectators only two values were checked, water's binding among O on Ru and CO's barrier to burning among O on Rh (with 0.44 of a layer, against the measured 0.5), and the mean absolute error was 0.18 eV (20% of the mean size) in rev-vdW-DF2, 0.33 (37%) in r²SCAN+rVV10, 0.18 (21%) in optB88-vdW and 0.27 (30%) in RPBE. These are too few for a pass.", "A lower arrangement may exist. A fragment that is no step's reactant has seldom had such a start.", "Of 161 random states and tops on covered faces, a search twice as long from another seed found one lower by over 0.1 eV for 29 (18%), by 1.12 eV at most, and only a higher one for 25. It found one for 1 of the 2 that had none.", "In 14 random cases with no spin in the narrower cells, VASP's r²SCAN+rVV10 gave the saddles' heights over their two ends within 0.008 eV of this program's on average (1.0% of their mean size), and 0.04 eV at worst."], "outcome": "The top is a saddle that was converged on DFT's forces, with a negative curvature along its mode. DFT relaxations from its two sides gave the structures before and after it. Those could stop at 0.05 eV/Å, so either may be a shelf and no true minimum.", "top_above_the_reactants_eV": {"covered": {"rev-vdW-DF2": 1.3, "r²SCAN+rVV10": 1.32, "optB88-vdW": 1.3, "RPBE": 1.92, "range": "0.62 eV, 42% of their mean size (0.02 eV without RPBE)"}, "clean": {"rev-vdW-DF2": 0.97, "r²SCAN+rVV10": 0.89, "optB88-vdW": 1.06, "RPBE": 1.39}}, "top_above_the_free_molecule_eV": {"covered": {"rev-vdW-DF2": 0.74, "r²SCAN+rVV10": 0.71, "optB88-vdW": 0.63, "RPBE": 2.15, "range": "1.52 eV, 144% of their mean size (0.11 eV without RPBE)", "signs": "agree"}, "clean": {"rev-vdW-DF2": 0.36, "r²SCAN+rVV10": 0.23, "optB88-vdW": 0.37, "RPBE": 1.57}}, "rise_of_the_top_from_the_clean_face_eV": {"rev-vdW-DF2": 0.38, "r²SCAN+rVV10": 0.48, "optB88-vdW": 0.26, "RPBE": 0.58, "range": "0.32 eV, 75% of their mean size (0.22 eV without RPBE)", "signs": "agree"}, "rates": {"about": "By transition-state theory, at kT/h over the highest in free energy of the top and the two sides, with no tunnelling, diffusion or count of equivalent paths. Where two fragments meet, a constant is per site, and is to be multiplied by both coverages. The adsorbate's atoms vibrate harmonically on a rigid slab, with imaginary modes and those under 50 cm⁻¹ raised to that, which understates the entropy of what is loosely bound. They leave out the layer's own vibrations and the entropy of its arrangements. The products apart have no energy here, so no rise to them is counted.", "°C": [200, 300, 400], "forward": {"rev-vdW-DF2_zero_point_change_to_the_top_eV": -0.15, "rev-vdW-DF2_prefactor_over_the_top_at_300_°C_per_s": "1.9e+11", "log10_rate_constant_per_s": {"rev-vdW-DF2": [-0.9, 1.2, 2.8], "r²SCAN+rVV10": [-1.2, 1.0, 2.6], "optB88-vdW": [-1.0, 1.2, 2.7], "RPBE": [-7.5, -4.2, -1.9], "range": [6.6, 5.4, 4.7], "range_without_RPBE": [0.3, 0.2, 0.2]}}, "from_the_gas": {"about": "Of an ideal gas that is trapped at every collision, and then either leaves or takes this step, on 15 sites a nm². It assumes a free way to where the path begins, which may be a ready hole in the layer, so the real chance may be orders of magnitude lower.", "collisions_per_site_and_s_at_10_Pa": [6300.0, 5700.0, 5300.0], "log10_chance_per_collision_if_the_way_in_is_free": {"rev-vdW-DF2": [-12.4, -11.1, -10.1], "r²SCAN+rVV10": [-12.1, -10.8, -9.9], "optB88-vdW": [-11.2, -10.1, -9.3], "RPBE": [-27.4, -23.5, -20.7], "range": [16.2, 13.4, 11.4], "range_without_RPBE": [1.2, 1.0, 0.8]}}}, "in_rev-vdW-DF2": {"apart": {"Ni(CH2CHCH2)(Cp)*": "no bond to the slab", "H*": "H to 2 Al and 1 Ni"}, "along_the_path": {"before": {"eV_against_the_top_on_the_structures_mesh": -0.57, "parting_C2–H3_Å": 1.15, "bonded": "C to 1 Al and 1 Ni; H to 1 Ni; Ni to a spectator's H"}, "top": {"eV_against_the_top_on_the_structures_mesh": 0.0, "parting_C2–H3_Å": 1.86, "bonded": "C to 1 Al and 1 Ni; H to 1 Ni; Ni to a spectator's H"}, "after": {"eV_against_the_top_on_the_structures_mesh": -0.01, "parting_C2–H3_Å": 2.15, "bonded": "C to 1 Al and 1 Ni; H to 1 Al and 1 Ni; Ni to a spectator's H"}}, "at_the_top": {"bonds_to_the_slab_Å": {"C2–Al(s)": [2.05], "C2–Ni(s)": [2.11], "H3–Ni(s)": [1.5]}, "own_bonds_Å": {"Ni1–C5": 2.08, "C2–C5": 1.46, "Ni1–C7": 1.97, "C5–C7": 1.42, "Ni1–C10": 2.13, "Ni1–C12": 2.15, "C10–C12": 1.41, "Ni1–C14": 2.12, "C12–C14": 1.43, "Ni1–C16": 2.13, "C14–C16": 1.43, "Ni1–C18": 2.11, "C10–C18": 1.45, "C16–C18": 1.42}, "bader_charge_e": -0.88, "bader_charges_e": {"Ni1": 0.56, "C2": -0.7, "C5": -0.08, "C7": -0.14, "C10": -0.11, "C12": -0.09, "C14": -0.11, "C16": -0.1, "C18": -0.12}, "work_function_eV": {"the_layer_alone": 4.58, "with_it": 3.97}, "wavenumbers_cm-1": "452i 34 46 63 100 110 150 168 228 256 296 306 338 390 431 492 521 551 563 573 694 764 775 809 812 818 857 870 879 884 912 931 978 1004 1036 1040 1054 1110 1218 1243 1257 1323 1334 1378 1396 1427 1465 1818 2960 2973 2994 3057 3117 3126 3132 3146 3153", "to_the_nearest_spectators_Å": ["Ni1–H(l) 1.57", "H4–H(l) 2.03", "H3–H(l) 2.39"], "structure_Å": "Ni1 0.00 0.00 3.07; C2 -2.17 -1.55 1.68; H3 -0.53 -2.20 1.10; H4 -2.20 -2.58 2.06; C5 -1.96 -0.66 2.82; H6 -2.20 -1.15 3.77; C7 -1.81 0.75 2.91; H8 -2.11 1.25 3.84; H9 -1.90 1.41 2.04; C10 1.91 0.66 3.75; H11 2.53 1.38 3.21; C12 0.96 0.96 4.75; H13 0.71 1.95 5.12; C14 0.35 -0.27 5.15; H15 -0.45 -0.38 5.88; C16 0.96 -1.34 4.42; H17 0.72 -2.40 4.51; C18 1.91 -0.77 3.54; H19 2.56 -1.31 2.85; Al(s) -3.51 -1.53 0.13; Ni(s) -1.05 -1.45 -0.10; H(l) 0.23 0.24 1.54; H(l) -1.91 -4.31 1.04; H(l) 1.73 -2.96 1.11"}}, "notes": ["In RPBE the reactant lies above the free molecule at this structure, so barriers and rates from that state mean little there."], "run_times": ["a search for a fragment's layers with the learned potential PET-MAD (86 atoms): 990 s on 16 vCPUs (AMD EPYC).", "anneals by molecular dynamics, and relaxations with a learned potential, and not DFT (74 atoms): 138 s on one shared H100.", "relaxations with a learned potential, and not DFT (74 atoms): 2 s on one shared H100.", "rev-vdW-DF2 relaxation of a slab in our DFT code, 5 runs (74 atoms): 25 to 80 s each on 16 vCPUs (AMD EPYC, Intel Xeon).", "rev-vdW-DF2 single point on a slab in our DFT code, with a search for lower electronic states, 4 runs (74 to 93 atoms): 30 to 359 s each on 16 vCPUs (AMD EPYC, Intel Xeon).", "a search for a fragment's poses with the learned potential PET-MAD (83 atoms): 592 s on 16 vCPUs (AMD EPYC).", "a search for a step's saddles with the learned potential PET-MAD, 3 runs (83 to 93 atoms): 590 to 1,352 s each on 16 vCPUs (AMD EPYC).", "a search for a fragment's poses among spectators with the learned potential PET-MAD (93 atoms): 478 s on 16 vCPUs (Intel Xeon).", "rev-vdW-DF2 search for a saddle and its ends in our DFT code, with the learned potential PET-MAD choosing the steps, 3 runs (93 atoms): 574 to 1,535 s each on 16 vCPUs (AMD EPYC, Intel Xeon).", "r²SCAN+rVV10 single point on a slab in our DFT code, with a search for lower electronic states, 2 runs (74 to 93 atoms): 134 to 313 s each on 16 vCPUs (Intel Xeon).", "optB88-vdW single point on a slab in our DFT code, with a search for lower electronic states, 2 runs (74 to 93 atoms): 30 to 31 s each on 16 vCPUs (AMD EPYC).", "RPBE single point on a slab in our DFT code, with a search for lower electronic states, 2 runs (74 to 93 atoms): 28 to 35 s each on 16 vCPUs (AMD EPYC).", "rev-vdW-DF2 force constants of an adsorbate by finite differences in our DFT code, 4 runs (93 atoms): 261 to 654 s each on 16 vCPUs (AMD EPYC, Intel Xeon)."]}